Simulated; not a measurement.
{"formula": "CaFeF4", "space_group": "C2/c", "property": "Bader charges", "method": {"name": "r²SCAN+U (U = 2.5 eV on Fe), with Bader's analysis of the density", "program": "our DFT code", "known_error": "In our tests on over 100 crystals, our DFT code's and VASP's mean charges of an element differed by 0.01 e in the median, and by about 0.3 e at most, in perchlorates, where our DFT code's match a calculation with all the electrons."}, "notes": ["A Bader charge is not an oxidation state: in a salt it's usually smaller, and in an alloy it also counts how the atoms share the space.", "Our own script averages the atoms' charges, and gives any maximum of the density on a bond between two like atoms of a non-metal or metalloid to those atoms.", "The remaining notes are on the crystal's structure and ground state.", "In our tests on five chlorides and bromides, the gap in r²SCAN with a U was up to 1.5 eV too narrow. We have tested no fluoride, whose gap may be several eV too narrow.", "r²SCAN+U can choose the wrong magnetic order, or give one to a crystal that really has none."], "caution": "The crystal's structure or ground state is in some doubt; see the notes after the results.", "values": {"mean_charges_e": {"Ca": 1.7, "Fe": 1.6, "F": -0.82}, "mean_basin_volumes_Å3": {"Ca": 11.2, "Fe": 10.3, "F": 13.9}}, "structure": {"cell": {"a": 7.111, "b": 10.948, "c": 5.28, "beta": 131.45}, "sites": [["Ca", "4e", 0, 0.1332, 0.25], ["Fe", "4e", 0, 0.5966, 0.25], ["F", "8f", 0.1552, 0.2866, 0.6422], ["F", "8f", 0.2468, 0.4721, 0.2341]], "relaxed_in": "r²SCAN+U (U = 2.5 eV on Fe)", "starting_structure": "a calculated one from the Alexandria database"}, "ground_state": {"method": "r²SCAN+U", "program": "our DFT code", "energy_above_hull_meV_per_atom": 24, "magnetic_order": "ferromagnetic", "kind_of_order_is_decided_in_this_method": false}, "notes_on_the_results": {"notes": ["The remaining notes are on the crystal's structure and ground state.", "The magnetic order is undecided, since the lowest states are too close to rank with confidence."]}, "run_times": {"this_property": ["Our DFT code, r²SCAN+U single point with Bader charges (12 atoms, 280 k-points, spin-polarised): 45 s on 16 vCPUs (AMD EPYC)."]}}